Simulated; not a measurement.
{"formula": "Al2O3", "space_group": "C2/c", "property": "band gap", "method": {"name": "HSE06, without phonons or spin–orbit coupling, but for the values that name the coupling", "program": "dft"}, "values": {"band_gap_eV": 6.8, "gap_type": "direct", "valence_top_at": "Γ", "conduction_bottom_at": "Γ", "least_direct_gap_eV": 6.8, "band_gap_with_spin_orbit_eV": 6.81}, "measured": ["Measured on Al2O3 (R-3c): band gap 8.8 eV.", "Measured on Al2O3 (α, R-3c): band gap 8.7 eV (single crystal).", "Measured on Al2O3 (α, R-3c): band gap 8.8 eV (300 K)."], "structure": {"cell": {"a": 11.303, "b": 11.2, "c": 11.996, "beta": 102.61}, "sites": [["Al", "4e", 0, 0.1921, 0.25], ["Al", "4e", 0, 0.7023, 0.25], ["Al", "8f", 0.0736, 0.1904, 0.0004], ["Al", "8f", 0.1006, 0.445, 0.1638], ["Al", "8f", 0.1093, 0.0583, 0.6674], ["Al", "8f", 0.1594, 0.3171, 0.4264], ["Al", "8f", 0.162, 0.4305, 0.921], ["Al", "8f", 0.163, 0.0512, 0.4169], ["Al", "8f", 0.2455, 0.304, 0.7488], ["O", "8f", 0.0406, 0.0584, 0.9161], ["O", "8f", 0.042, 0.1908, 0.4129], ["O", "8f", 0.0513, 0.3123, 0.9093], ["O", "8f", 0.0521, 0.4394, 0.4072], ["O", "8f", 0.1232, 0.0718, 0.2578], ["O", "8f", 0.1246, 0.1945, 0.7373], ["O", "8f", 0.1256, 0.3066, 0.2531], ["O", "8f", 0.1272, 0.4242, 0.7522], ["O", "8f", 0.2082, 0.4478, 0.0783], ["O", "8f", 0.2118, 0.1728, 0.0954], ["O", "8f", 0.2173, 0.0621, 0.5779], ["O", "8f", 0.2344, 0.3116, 0.5846]], "relaxed_in": "r²SCAN", "starting_structure": "a calculated one from the Open Quantum Materials Database"}, "ground_state": {"method": "r²SCAN", "program": "dft", "energy_above_hull_meV_per_atom": 21, "band_gap_eV": 5.76, "magnetic_order": "none"}, "notes_on_the_results": {"notes": ["The gap with spin–orbit coupling is HSE06's, plus the 0.01 eV that the coupling adds to the gap in r²SCAN on this structure.", "The remaining notes are on the crystal's structure and ground state.", "The crystal lies 21 meV per atom above another structure of this formula, a measured one (COD 2300448) in space group R-3c."], "on_the_method": {"known_error": "In our tests on 19 crystals other than halides to which it gave over 6 eV, HSE06 missed the measured gap, mostly an edge of absorption, by 0.65 eV on average, and was usually too narrow."}}, "run_times": {"this_property": ["HSE06 single point with band energies (80 atoms, 9 k-points, bands at 5 k-points): 82 s on 16 vCPUs (Intel Xeon).", "r²SCAN+SOC single point with band energies (80 atoms, 16 k-points, with a search for the band edges over many further k-points): 88 s on 16 vCPUs (Intel Xeon).", "Together these used 45 vCPU-minutes.", "Of these, the runs added for a study of the band edges with spin–orbit coupling (methods run: r²SCAN+SOC) used 23 vCPU-minutes.", "A calculation may also rest on runs that weren't added for it."]}}